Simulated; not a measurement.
{"formula": "MgRuO4", "space_group": "Pnc2", "property": "magnetic moments under pressure", "method": {"name": "r²SCAN, from cells of slightly less and more volume with the shape and atoms relaxed, at 0 K", "program": "dft", "known_error": "In our tests of r²SCAN on three strongly magnetic metals, the net moment's fall with pressure was within 12% of the measured one in two of them, but three times too small in YFe₂, and in 29 crystals whose d ln m/d ln V was 1 or more, another meta-GGA found no magnetic order in half, and typically differed by a factor of two in the rest."}, "notes": ["The remaining notes are on the crystal's structure and ground state.", "Without a U, r²SCAN can turn an insulating oxide or halide with moments into a metal.", "r²SCAN can give a metal moments that are too large, or that the real one lacks, and can choose the wrong order."], "caution": "Some of these results are doubtful; see the notes after them.", "structure": {"cell": {"a": 5.055, "b": 4.494, "c": 5.57}, "sites": [["Mg", "2a", 0, 0, 0], ["Ru", "2b", 0.5, 0, 0.3114], ["O", "4c", 0.1896, 0.2097, 0.2848], ["O", "4c", 0.3478, 0.744, 0.5444]], "relaxed_in": "r²SCAN", "starting_structure": "a calculated one from the Alexandria database"}, "values": {"hydrostatic_bulk_modulus_GPa": 156}, "ground_state": {"method": "r²SCAN", "program": "dft", "energy_above_hull_meV_per_atom": 76, "magnetic_order": "antiferromagnetic"}, "notes_on_the_results": {"notes": ["With 2% less and more volume (steps of 0.02 in ln V), and the shape and atoms relaxed, in the same magnetic order, the pressure changes by +3.26 and −2.97 GPa, which is a bulk modulus of 156 GPa. Each 1% of volume changes a by 0.29%, b by 0.46% and c by 0.25%.", "The integral of the spin density's size, which is 0.27 μB per atom, changes by −1.52% when squeezed and by +1.52% when stretched, so d ln m/d ln V is 0.76.", "Its elastic constants didn't settle whether the structure is mechanically stable, and these results are for it with its symmetry kept.", "The remaining notes are on the crystal's structure and ground state.", "The ground state leaves out spin–orbit coupling, which is strong on Ru, and can change or remove the moments, and with them the order and any gap."]}, "run_times": {"this_property": ["r²SCAN relaxation in a fixed cell, 6 runs (12 atoms, 672 k-points, spin-polarised): from 42 s (2 steps) to 3.2 min (5 steps) on 16 vCPUs, summing to 8.6 min."]}}